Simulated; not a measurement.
{"formula": "Ba2DyAg5S6", "space_group": "C2/m", "property": "refractive index and optical absorption", "method": {"name": "r²SCAN by independent particles, moved to HSE06's gap, without excitons, local fields, phonons or spin–orbit coupling", "program": "our DFT code", "known_error": "We have no test with 4f electrons held in the core, and in our tests on 54 other crystals with direct gaps over 1.2 eV, it missed the refractive index measured below the gap by 3% on average."}, "notes": ["The 4f electrons of Dy are held in the core, so every transition from or to them is missing, and the real crystal can absorb light below these onsets.", "The onsets share the error of HSE06's gap. In our tests on 80 compounds of Cu or Ag, HSE06 missed the measured gap by 0.35 eV on average, and was usually too narrow.", "The remaining notes are on the crystal's structure and ground state.", "Dy is calculated as trivalent, with its 4f electrons held in the core, so their moment and levels are left out. Its PAW file is pslibrary's, regenerated with an added f projector that was set by agreement with VASP.", "r²SCAN puts Cu's and Ag's filled d levels too high, so such a compound's gap is typically 0.6 to 1.1 eV too narrow, and can close."], "values": {"refractive_index_at_long_wavelengths": 2.5, "electronic_permittivity": 6.25, "refractive_index_at_589_nm": 2.69, "refractive_index_at_589_nm_by_polarisation": {"along b": 2.63, "at 30° from a": 2.7, "at 35° from c": 2.74}, "birefringence_at_long_wavelengths": 0.094, "birefringence_at_589_nm": 0.102, "abbe_number": null, "onset_of_direct_absorption_at_1_per_μm_eV": 2.49, "onset_above_band_gap_eV": 0.26, "onset_of_direct_absorption_at_10_per_μm_eV": 3.25, "direct_absorption_at_589_nm_per_μm": 0, "efficiency_of_an_ideal_solar_cell_0.5_μm_thick_by_direct_absorption_percent": 10.3}, "structure": {"cell": {"a": 13.952, "b": 4.179, "c": 11.209, "beta": 95.12}, "sites": [["Ag", "2a", 0, 0, 0], ["Ag", "4i", 0.0186, 0, 0.2526], ["Ag", "4i", 0.3558, 0, 0.0423], ["Ba", "4i", 0.2537, 0, 0.7035], ["Dy", "2d", 0, 0.5, 0.5], ["S", "4i", 0.1251, 0, 0.453], ["S", "4i", 0.1585, 0, 0.1008], ["S", "4i", 0.4126, 0, 0.2677]], "relaxed_in": "r²SCAN", "starting_structure": "a guess, made by putting other elements into another crystal's structure, and relaxing or resizing it with learned potentials"}, "ground_state": {"method": "r²SCAN", "program": "our DFT code", "energy_above_hull_meV_per_atom": 0, "magnetic_order_without_4f_moments": "none"}, "notes_on_the_results": {"notes": ["Every transition is moved up by 0.58 eV, which makes the least direct gap 2.43 eV, as in HSE06. The band gap in HSE06 is 2.22 eV, and without phonons nothing is absorbed between the two.", "The transition across r²SCAN's least direct gap, at Γ, is weak: its Kane energy 2|p|²/m is 0.75 eV, as a mean over polarisations. The first transition at that point whose mean Kane energy is 1 eV or more lies 0.45 eV higher.", "Some polarisation reaches 1 per μm at 2.46 eV, and at 2.87 eV all of them do, a spread of 0.41 eV. The first polarisation lies at 33° from a and the last at 24° from a, 57° apart.", "Up to 9 eV, the mean ε₂, smoothed by 0.1 eV, has a peak of 9.6 at 5.0 eV.", "The mean index rises by 0.1974 from 656 to 486 nm, for an Abbe number of 8.6, which doesn't count, since the crystal absorbs at or near those wavelengths.", "Sunlight (AM1.5G) offers 10.2 mA/cm² above the band gap of 2.22 eV, of which a film 500 nm thick on a mirror, with no reflection at its front, absorbs 5.9 by direct transitions. With only the radiative loss of a perfect absorber with that gap, a film's efficiency would be 10.3%."]}, "run_times": {"this_property": ["Our DFT code, HSE06 single point with band energies (14 atoms, 36 k-points, bands at 3 k-points): 3.0 min on 16 vCPUs (Intel Xeon).", "Our DFT code, r²SCAN single point with independent-particle optics (14 atoms, 60 k-points, 157 bands, k·p interpolation between the k-points): 2.5 min on 4 vCPUs (Intel Xeon).", "Our DFT code, r²SCAN single point with independent-particle optics (14 atoms, 60 k-points, 1 k-point for the optics, 39 empty bands): 49 s on 4 vCPUs (Intel Xeon).", "Together these used 60 vCPU-minutes."]}}